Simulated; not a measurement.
{"formula": "RhSbAs", "space_group": "P2_1/c", "property": "point defect", "of": {"defect": "interstitial H"}, "method": {"name": "r²SCAN supercell at one k-point, searched from several starting structures in PBEsol, corrected for its size, and set against HSE06's band edges", "program": "VASP 6.6.1, with our DFT code for the band edges and the permittivity, and pydefect 0.10.1 for the correction", "known_error": "Hydrogen's levels were 0.07 eV from measured ones on average in eight semiconductors; formation energies were 0.5 eV off for Schottky and Frenkel pairs, nearly all in halides, and a like calculation of neutral oxygen vacancies was 0.8 eV off."}, "notes": ["Charges from +1 to −1 were calculated, in a supercell of 72 atoms whose images lie 11.7 Å apart. There, at one mean-value k-point, away from Γ, VASP relaxed 14 defect structures with PBEsol, and then, with r²SCAN, the best at each charge that the defect held. A relaxation stops, often at its first step in the second functional, once it is predicted to gain under 4 meV more in the first or 8 meV in the second, and that gain is counted. One that runs out of steps may have up to 50 meV left. The size correction (after Kumagai and Oba) uses a static permittivity of 29 to 31 by axis, from our DFT code's perturbation theory with r²SCAN. That functional gives this crystal a direct gap of only 0.50 eV, so the permittivity is a rough one, from a coarse k-mesh that avoids the points of high symmetry.", "This method can miss carriers that trap themselves on low-spin Co in its oxides, so it may miss one on Rh here, and a shallow level may in truth be deep.", "H₂ is taken as no richer than at 1000 K and 1 bar, and all else is at 0 K.", "Only its likeliest places were calculated, so a lower one may have been missed. Only the nearest neighbours are listed, so longer bonds may be left out."], "caution": "The crystal's structure or ground state is in some doubt; see the notes after the results.", "structure": {"cell": {"a": 6.384, "b": 6.352, "c": 6.433, "beta": 114.83}, "sites": [["Rh", "4e", 0.2152, 0.008, 0.2062], ["Sb", "4e", 0.3445, 0.6285, 0.134], ["As", "4e", 0.1524, 0.1368, 0.8252]], "relaxed_in": "r²SCAN", "starting_structure": "a calculated one from the Materials Project"}, "values": {"host_band_gap_eV": 0.59, "stable_charges": [1, 0], "transition_levels": [{"charges": "+1/0", "above_valence_band_eV": 0.58, "below_conduction_band_eV": 0.01, "kind": "shallow donor"}], "formation_energy_with_fermi_level_at_valence_band_top_eV": {"+1": 1.16, "0": 1.74, "-1": 3.08}, "formation_energy_with_fermi_level_in_mid_gap_eV": 1.46, "growth_for_these_energies": {"favours_the_defect": "most", "chemical_potentials_from_elements_at_0_K_eV": {"H": -0.71}, "in_equilibrium_with": ["H₂ gas at 1000 K and 1 bar"]}}, "ground_state": {"method": "r²SCAN", "program": "our DFT code", "energy_above_hull_meV_per_atom": 0, "magnetic_order": "none"}, "notes_on_the_results": {"notes": ["Aligned by the mean electrostatic potential, HSE06's valence-band top lies 0.17 eV below r²SCAN's, and its conduction-band bottom level with r²SCAN's, whose gap is 0.42 eV with the supercell's settings. These values leave out spin–orbit coupling, which narrows the ground state's gap by 0.03 eV. Unless it is said below, a deep level stays put while those edges move, so its depth changes by that edge's shift.", "The level (+1/0) is shallow: no deeper state of its electron was found by a search that began in PBEsol, and a hydrogen-like model with a calculated band mass of 0.66 free-electron masses binds it by under 0.01 eV. No negative state was found to be stable in the gap (though the crossing (+1/−1) lies only 0.37 eV inside the conduction band).", "At a charge of +1, it has 1 Rh at 1.60 Å.", "At a charge of −1 it or the atoms near it can rearrange, but the best such structure that was found misses being stable by 0.75 eV where it comes nearest: it has 1 As at 1.54 Å.", "The remaining notes are on the crystal's structure and ground state.", "In r²SCAN, a gap as narrow as this crystal's is often half the real one, or less."]}, "run_times": {"this_property": ["Our DFT code, r²SCAN single point (12 atoms, 40 k-points): 6 s on 4 vCPUs (AMD EPYC 9R45).", "Our DFT code, HSE06 single point with band energies (12 atoms, 72 k-points, bands at 8 k-points): 3.7 min on 16 vCPUs (AMD EPYC).", "Our DFT code, r²SCAN single point with band energies (12 atoms, 90 k-points, bands at 4 k-points): 15 s on 4 vCPUs (AMD EPYC).", "Our DFT code, r²SCAN DFPT permittivity and Born charges with their ground state (12 atoms, 36 k-points): 2.7 min on 16 vCPUs (AMD EPYC).", "Our DFT code, r²SCAN DFPT Γ-point phonons with their ground state (12 atoms, 36 k-points): 12 min on 16 vCPUs (AMD EPYC).", "pydefect, finite-size charge corrections, 14 runs: 2 to 3 s each on 4 vCPUs, summing to 29 s.", "Its runs, timed or not, include those on the perfect crystal, and any on an element, but not those behind its hull of competing phases."]}}